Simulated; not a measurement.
{"formula": "PdIrSbO6", "space_group": "P-31c", "property": "band gap", "method": {"name": "HSE06, without phonons or spin–orbit coupling", "program": "dft", "known_error": "In our tests HSE06 and r²SCAN disagreed on which magnets are half-metals, as on Co₂MnSi and Co₂FeSi, and we have no test of one spin's gap against measurement."}, "notes": ["HSE06 exaggerates a metal's splitting of the spins, and can make a half-metal of one that really has no such gap, or no moments.", "The calculation keeps the crystal's symmetry, so it could miss a gap that needs orbitals or charges to order, or atoms to pair.", "Spin–orbit coupling, which is left out, can open a gap in a partly filled 4d or 5d shell.", "The remaining notes are on the crystal's structure and ground state.", "Without a U, r²SCAN can turn an insulating oxide or halide with moments into a metal.", "The magnetic orders were compared without spin–orbit coupling, which is strong on Ir, and can change which is lowest.", "r²SCAN can give a metal moments that are too large, or that the real one lacks, and can choose the wrong order."], "structure": {"cell": {"a": 5.204, "c": 8.881}, "sites": [["Pd", "2b", 0, 0, 0], ["Ir", "2c", "1/3", "2/3", 0.25], ["Sb", "2d", "2/3", "1/3", 0.25], ["O", "12i", 0.0051, 0.3593, 0.1306]], "relaxed_in": "r²SCAN", "starting_structure": "a calculated one from the Alexandria database"}, "values": {"band_gap_eV": 0.0, "gap_of_one_spin_eV": 2.43}, "ground_state": {"method": "r²SCAN", "program": "dft", "energy_above_hull_meV_per_atom": 98, "band_gap_eV": 0.0, "band_gap_with_spin_orbit_eV": 0.0, "magnetic_order": "ferrimagnetic"}, "notes_on_the_results": {"notes": ["The valence and conduction bands overlap, by at least 0.23 eV.", "It is a half-metal in HSE06: the spin of the negative moments has a gap of 2.43 eV, with the Fermi level about 1.0 eV above the gap's lower edge.", "In r²SCAN it is a half-metal too."]}, "run_times": {"this_property": ["HSE06 single point with band energies, 2 runs (18 atoms, 75 k-points, bands at 12 k-points, spin-polarised): 62 s to 2.7 min each on 16 vCPUs.", "PBEsol+U single point, 8 runs (18 atoms, 18 k-points, spin-polarised): 10 to 52 s each on 4 vCPUs (Intel Xeon), summing to 3.3 min.", "PBEsol+U search for the lowest filling of the orbitals (18 atoms, 18 k-points, spin-polarised, light settings): 71 s on 4 vCPUs (Intel Xeon).", "Together these used 78 vCPU-minutes."]}}